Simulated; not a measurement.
{"material": "amorphous Zr₀.₇Ti₀.₃O₁.₄₅N₀.₃₆ on 4H-SiC", "family": "amorphous insulators on GaN and silicon carbide", "design": {"channel": "4H-SiC", "host": "Zr", "guest": "Ti", "share": 0.3, "nitrogen": 0.2}, "what": "one periodic stack of amorphous Zr₀.₇Ti₀.₃O₁.₄₅N₀.₃₆ and 4H-SiC(0001), with two interfaces", "formula": "Ti10Zr23C120H24N14O57Si120", "method": "Quenched from the melt with the learned potential PET-MAD, and partly relaxed in r²SCAN with the channel's inner planes held. The barriers use this stack's line-up, HSE06 edges for the channel, and dielectric-dependent PBE0 edges for the vibrating glass. The channel is two mirrored halves, whose backs are capped with hydrogen and face each other across a gap.", "check_against_measurements": {"summary": "Barriers for holes were compared with 18 photoemission values from three groups, mostly of simple oxides on GaN. A change of insulator within one group's values was 0.63 eV off, against 1.03 eV for predicting no change, but among the metal oxides alone it was hardly better than predicting no change. Barriers for electrons failed the same check (1.6 eV off, no better than no change), and oxynitrides, the interface's own dipole and the other properties are unchecked.", "properties": {"barrier for holes": {"bar": "missed, with an error in a change of 0.63 eV, where 0.5 was allowed and predicting no change gives 1.03", "least_change_taken_as_resolved": "0.65 eV"}}, "failed": {"barrier for electrons": "an error in a change of 1.63 eV, against a bar of 0.50 and 1.60 for predicting no change"}}, "known_limit": "Against 12 measured cases on GaN and SiC, ten of this method's conduction edges were within about 0.8 eV, as often high as low. MgO's was about 3 eV too low, and that of an oxide of Al and Ti 1.5 eV too high. So a change in the barrier for electrons between insulators was no better than predicting none.", "caveats": ["By our own rule, a cell is partly crystallised if its cations' strongest Bragg peak is over half a perfect crystal's. Glassy ones have 0.15 to 0.4 of it, and some lie between.", "The hybrid's gaps of these glasses can miss those of real films by about 2 eV either way. Silica's is 9.9 eV against a measured 8.9 (Afanas'ev and Stesmans, 2000), and MgO's barriers on GaN are 2.3 eV for holes and 0.1 for electrons, against a measured 1.2 and 2.8 (Supardan and colleagues, 2019)."], "quench_ps": 13.8, "partly_crystallised": false, "strongest_bragg_peak_of_the_cations": 0.227, "barriers_ev": {"electrons": -0.572, "holes": 1.343}, "r2scan_gap_at_one_k_point_ev": 1.516, "largest_force_left_ev_angstrom": 0.071, "structure_from_learned_potential": {"lattice_angstrom": [[9.228, 5.328, 0.0], [-9.228, 5.328, 0.0], [0.0, 0.0, 43.185]], "sites_fractional": [["Si", 0.0021, 0.5029, 0.6342], ["Si", 0.169, 0.8353, 0.6347], ["Si", 0.0027, 0.0039, 0.6342], ["Si", 0.1681, 0.3351, 0.6339], ["Si", 0.3346, 0.6692, 0.6346], ["Si", 0.3374, 0.1714, 0.6349], ["Si", 0.5051, 0.5026, 0.6356], ["Si", 0.669, 0.8332, 0.6346], ["Si", 0.5007, 0.0021, 0.6345], ["Si", 0.6677, 0.3349, 0.6342], ["Si", 0.8361, 0.6698, 0.6344], ["Si", 0.8341, 0.1678, 0.6338], ["C", 0.1686, 0.6697, 0.6197], ["C", 0.3338, 0.0023, 0.6203], ["C", 0.1691, 0.1686, 0.6199], ["C", 0.3371, 0.5024, 0.621], ["C", 0.5027, 0.8353, 0.6207], ["C", 0.502, 0.3363, 0.6199], ["C", 0.6686, 0.6675, 0.62], ["C", 0.8349, 0.0004, 0.6198], ["C", 0.6674, 0.1683, 0.62], ["C", 0.8346, 0.5019, 0.6204], ["C", 0.003, 0.8365, 0.6203], ["C", 0.0015, 0.3355, 0.6201], ["Si", 0.167, 0.6674, 0.5762], ["Si", 0.3331, 0.0003, 0.5764], ["Si", 0.167, 0.1668, 0.5762], ["Si", 0.3342, 0.5004, 0.5767], ["Si", 0.5005, 0.8337, 0.5766], ["Si", 0.5001, 0.334, 0.5763], ["Si", 0.6667, 0.6665, 0.5763], ["Si", 0.8335, 0.9997, 0.5762], ["Si", 0.6665, 0.1669, 0.5763], ["Si", 0.8334, 0.5003, 0.5764], ["Si", 0.0007, 0.834, 0.5764], ["Si", 0.0002, 0.3337, 0.5763], ["C", 0.1667, 0.5, 0.5618], ["C", 0.3333, 0.8333, 0.5618], ["C", 0.1667, 1.0, 0.5618], ["C", 0.3333, 0.3333, 0.5618], ["C", 0.5, 0.6667, 0.5618], ["C", 0.5, 0.1667, 0.5618], ["C", 0.6667, 0.5, 0.5618], ["C", 0.8333, 0.8333, 0.5618], ["C", 0.6667, 1.0, 0.5618], ["C", 0.8333, 0.3333, 0.5618], ["C", 0.0, 0.6667, 0.5618], ["C", 0.0, 0.1667, 0.5618], ["Si", 0.1667, 0.5, 0.518], ["Si", 0.3333, 0.8333, 0.518], ["Si", 0.1667, 1.0, 0.518], ["Si", 0.3333, 0.3333, 0.518], ["Si", 0.5, 0.6667, 0.518], ["Si", 0.5, 0.1667, 0.518], ["Si", 0.6667, 0.5, 0.518], ["Si", 0.8333, 0.8333, 0.518], ["Si", 0.6667, 1.0, 0.518], ["Si", 0.8333, 0.3333, 0.518], ["Si", 0.0, 0.6667, 0.518], ["Si", 0.0, 0.1667, 0.518], ["C", 0.1667, 0.6667, 0.5034], ["C", 0.3333, 0.0, 0.5034], ["C", 0.1667, 0.1667, 0.5034], ["C", 0.3333, 0.5, 0.5034], ["C", 0.5, 0.8333, 0.5034], ["C", 0.5, 0.3333, 0.5034], ["C", 0.6667, 0.6667, 0.5034], ["C", 0.8333, 0.0, 0.5034], ["C", 0.6667, 0.1667, 0.5034], ["C", 0.8333, 0.5, 0.5034], ["C", 0.0, 0.8333, 0.5034], ["C", 0.0, 0.3333, 0.5034], ["Si", 0.1667, 0.6667, 0.4597], ["Si", 0.3333, 0.0, 0.4597], ["Si", 0.1667, 0.1667, 0.4597], ["Si", 0.3333, 0.5, 0.4597], ["Si", 0.5, 0.8333, 0.4597], ["Si", 0.5, 0.3333, 0.4597], ["Si", 0.6667, 0.6667, 0.4597], ["Si", 0.8333, 0.0, 0.4597], ["Si", 0.6667, 0.1667, 0.4597], ["Si", 0.8333, 0.5, 0.4597], ["Si", 0.0, 0.8333, 0.4597], ["Si", 0.0, 0.3333, 0.4597], ["C", 1.0, 0.5, 0.4452], ["C", 0.1667, 0.8333, 0.4452], ["C", 0.0, 0.0, 0.4452], ["C", 0.1667, 0.3333, 0.4452], ["C", 0.3333, 0.6667, 0.4452], ["C", 0.3333, 0.1667, 0.4452], ["C", 0.5, 0.5, 0.4452], ["C", 0.6667, 0.8333, 0.4452], ["C", 0.5, 1.0, 0.4452], ["C", 0.6667, 0.3333, 0.4452], ["C", 0.8333, 0.6667, 0.4452], ["C", 0.8333, 0.1667, 0.4452], ["Si", 1.0, 0.5, 0.4014], ["Si", 0.1667, 0.8333, 0.4014], ["Si", 0.0, 0.0, 0.4014], ["Si", 0.1667, 0.3333, 0.4014], ["Si", 0.3333, 0.6667, 0.4014], ["Si", 0.3333, 0.1667, 0.4014], ["Si", 0.5, 0.5, 0.4014], ["Si", 0.6667, 0.8333, 0.4014], ["Si", 0.5, 1.0, 0.4014], ["Si", 0.6667, 0.3333, 0.4014], ["Si", 0.8333, 0.6667, 0.4014], ["Si", 0.8333, 0.1667, 0.4014], ["C", 0.1667, 0.6667, 0.3868], ["C", 0.3333, 0.0, 0.3868], ["C", 0.1667, 0.1667, 0.3868], ["C", 0.3333, 0.5, 0.3868], ["C", 0.5, 0.8333, 0.3868], ["C", 0.5, 0.3333, 0.3868], ["C", 0.6667, 0.6667, 0.3868], ["C", 0.8333, 0.0, 0.3868], ["C", 0.6667, 0.1667, 0.3868], ["C", 0.8333, 0.5, 0.3868], ["C", 0.0, 0.8333, 0.3868], ["C", 0.0, 0.3333, 0.3868], ["H", 0.1667, 0.6667, 0.362], ["H", 0.3333, 0.0, 0.362], ["H", 0.1667, 0.1667, 0.362], ["H", 0.3333, 0.5, 0.362], ["H", 0.5, 0.8333, 0.362], ["H", 0.5, 0.3333, 0.362], ["H", 0.6667, 0.6667, 0.362], ["H", 0.8333, 0.0, 0.362], ["H", 0.6667, 0.1667, 0.362], ["H", 0.8333, 0.5, 0.362], ["H", 0.0, 0.8333, 0.362], ["H", 0.0, 0.3333, 0.362], ["Si", 0.0018, 0.5047, 0.001], ["Si", 0.1684, 0.8331, 0.9978], ["Si", 0.002, 0.003, 0.0], ["Si", 0.1625, 0.3338, 0.0013], ["Si", 0.3344, 0.667, 0.9997], ["Si", 0.331, 0.1719, 0.9984], ["Si", 0.5033, 0.5036, 0.9994], ["Si", 0.6672, 0.8372, 0.0003], ["Si", 0.4971, 0.0009, 0.9985], ["Si", 0.668, 0.339, 0.0005], ["Si", 0.8358, 0.6718, 0.9998], ["Si", 0.8309, 0.1707, 0.9976], ["C", 0.1695, 0.6699, 0.0146], ["C", 0.3318, 0.0035, 0.0127], ["C", 0.1659, 0.1686, 0.015], ["C", 0.3342, 0.4998, 0.014], ["C", 0.4999, 0.8364, 0.0144], ["C", 0.4992, 0.3358, 0.0138], ["C", 0.6683, 0.6699, 0.0145], ["C", 0.8347, 0.0043, 0.0132], ["C", 0.6644, 0.1687, 0.0136], ["C", 0.834, 0.5047, 0.0147], ["C", 0.0023, 0.8361, 0.0138], ["C", 0.997, 0.3348, 0.0149], ["Si", 0.1675, 0.6676, 0.0582], ["Si", 0.333, 0.0006, 0.0574], ["Si", 0.1666, 0.1667, 0.0584], ["Si", 0.3337, 0.5, 0.0581], ["Si", 0.4998, 0.8341, 0.0581], ["Si", 0.4994, 0.3334, 0.058], ["Si", 0.6669, 0.6671, 0.0583], ["Si", 0.8337, 0.0012, 0.0577], ["Si", 0.6663, 0.1668, 0.0577], ["Si", 0.8334, 0.5009, 0.0584], ["Si", 0.0006, 0.8338, 0.0579], ["Si", 0.9991, 0.3332, 0.0583], ["C", 0.1667, 0.5, 0.0728], ["C", 0.3333, 0.8333, 0.0728], ["C", 0.1667, 1.0, 0.0728], ["C", 0.3333, 0.3333, 0.0728], ["C", 0.5, 0.6667, 0.0728], ["C", 0.5, 0.1667, 0.0728], ["C", 0.6667, 0.5, 0.0728], ["C", 0.8333, 0.8333, 0.0728], ["C", 0.6667, 1.0, 0.0728], ["C", 0.8333, 0.3333, 0.0728], ["C", 0.0, 0.6667, 0.0728], ["C", 0.0, 0.1667, 0.0728], ["Si", 0.1667, 0.5, 0.1166], ["Si", 0.3333, 0.8333, 0.1166], ["Si", 0.1667, 1.0, 0.1166], ["Si", 0.3333, 0.3333, 0.1166], ["Si", 0.5, 0.6667, 0.1166], ["Si", 0.5, 0.1667, 0.1166], ["Si", 0.6667, 0.5, 0.1166], ["Si", 0.8333, 0.8333, 0.1166], ["Si", 0.6667, 1.0, 0.1166], ["Si", 0.8333, 0.3333, 0.1166], ["Si", 0.0, 0.6667, 0.1166], ["Si", 0.0, 0.1667, 0.1166], ["C", 0.1667, 0.6667, 0.1312], ["C", 0.3333, 0.0, 0.1312], ["C", 0.1667, 0.1667, 0.1312], ["C", 0.3333, 0.5, 0.1312], ["C", 0.5, 0.8333, 0.1312], ["C", 0.5, 0.3333, 0.1312], ["C", 0.6667, 0.6667, 0.1312], ["C", 0.8333, 0.0, 0.1312], ["C", 0.6667, 0.1667, 0.1312], ["C", 0.8333, 0.5, 0.1312], ["C", 0.0, 0.8333, 0.1312], ["C", 0.0, 0.3333, 0.1312], ["Si", 0.1667, 0.6667, 0.1749], ["Si", 0.3333, 0.0, 0.1749], ["Si", 0.1667, 0.1667, 0.1749], ["Si", 0.3333, 0.5, 0.1749], ["Si", 0.5, 0.8333, 0.1749], ["Si", 0.5, 0.3333, 0.1749], ["Si", 0.6667, 0.6667, 0.1749], ["Si", 0.8333, 0.0, 0.1749], ["Si", 0.6667, 0.1667, 0.1749], ["Si", 0.8333, 0.5, 0.1749], ["Si", 0.0, 0.8333, 0.1749], ["Si", 0.0, 0.3333, 0.1749], ["C", 1.0, 0.5, 0.1894], ["C", 0.1667, 0.8333, 0.1894], ["C", 0.0, 0.0, 0.1894], ["C", 0.1667, 0.3333, 0.1894], ["C", 0.3333, 0.6667, 0.1894], ["C", 0.3333, 0.1667, 0.1894], ["C", 0.5, 0.5, 0.1894], ["C", 0.6667, 0.8333, 0.1894], ["C", 0.5, 1.0, 0.1894], ["C", 0.6667, 0.3333, 0.1894], ["C", 0.8333, 0.6667, 0.1894], ["C", 0.8333, 0.1667, 0.1894], ["Si", 1.0, 0.5, 0.2332], ["Si", 0.1667, 0.8333, 0.2332], ["Si", 0.0, 0.0, 0.2332], ["Si", 0.1667, 0.3333, 0.2332], ["Si", 0.3333, 0.6667, 0.2332], ["Si", 0.3333, 0.1667, 0.2332], ["Si", 0.5, 0.5, 0.2332], ["Si", 0.6667, 0.8333, 0.2332], ["Si", 0.5, 1.0, 0.2332], ["Si", 0.6667, 0.3333, 0.2332], ["Si", 0.8333, 0.6667, 0.2332], ["Si", 0.8333, 0.1667, 0.2332], ["C", 0.1667, 0.6667, 0.2478], ["C", 0.3333, 0.0, 0.2478], ["C", 0.1667, 0.1667, 0.2478], ["C", 0.3333, 0.5, 0.2478], ["C", 0.5, 0.8333, 0.2478], ["C", 0.5, 0.3333, 0.2478], ["C", 0.6667, 0.6667, 0.2478], ["C", 0.8333, 0.0, 0.2478], ["C", 0.6667, 0.1667, 0.2478], ["C", 0.8333, 0.5, 0.2478], ["C", 0.0, 0.8333, 0.2478], ["C", 0.0, 0.3333, 0.2478], ["H", 0.1667, 0.6667, 0.2726], ["H", 0.3333, 0.0, 0.2726], ["H", 0.1667, 0.1667, 0.2726], ["H", 0.3333, 0.5, 0.2726], ["H", 0.5, 0.8333, 0.2726], ["H", 0.5, 0.3333, 0.2726], ["H", 0.6667, 0.6667, 0.2726], ["H", 0.8333, 0.0, 0.2726], ["H", 0.6667, 0.1667, 0.2726], ["H", 0.8333, 0.5, 0.2726], ["H", 0.0, 0.8333, 0.2726], ["H", 0.0, 0.3333, 0.2726], ["O", 0.859, 0.3774, 0.7341], ["Zr", 0.026, 0.7052, 0.865], ["Zr", 0.0074, 0.1009, 0.8712], ["O", 0.6676, 0.3522, 0.9622], ["Zr", 0.6645, 0.5276, 0.8146], ["O", 0.6778, 0.8273, 0.6728], ["O", 0.3104, 0.3135, 0.7296], ["O", 0.7894, 0.4484, 0.8434], ["N", 0.9823, 0.2765, 0.8514], ["Zr", 0.6908, 0.5197, 0.9287], ["N", 0.2583, 0.9807, 0.778], ["O", 0.6105, 0.633, 0.9065], ["O", 0.6571, 0.3339, 0.6721], ["O", 0.8368, 0.2177, 0.7921], ["Zr", 0.3312, 0.6858, 0.8294], ["Zr", 0.6722, 0.0188, 0.8146], ["O", 0.59, 0.0933, 0.8913], ["Zr", 0.366, 0.0113, 0.7054], ["O", 0.114, 0.038, 0.9066], ["O", 0.2257, 0.8041, 0.8226], ["O", 0.1692, 0.3252, 0.6718], ["Ti", 0.1425, 0.4269, 0.8742], ["O", 0.5091, 0.3779, 0.8466], ["Zr", 0.0246, 0.838, 0.9303], ["O", 0.6833, 0.5189, 0.7242], ["O", 0.8291, 0.1555, 0.6711], ["O", 0.6611, 0.8294, 0.9622], ["O", 0.8364, 0.6828, 0.7895], ["O", 0.8205, 0.8291, 0.7211], ["Ti", 0.548, 0.8392, 0.7562], ["O", 0.1424, 0.3186, 0.9633], ["Zr", 0.6191, 0.2654, 0.8682], ["O", 0.1639, 0.3201, 0.7809], ["O", 0.3157, 0.8213, 0.7298], ["O", 0.0056, 0.509, 0.9635], ["O", 0.5311, 0.8416, 0.8424], ["Ti", 0.5417, 0.343, 0.7016], ["N", 0.0231, 0.6868, 0.7338], ["O", 0.5253, 0.5091, 0.6743], ["N", 0.511, 0.1195, 0.8284], ["O", 0.8296, 0.9852, 0.8358], ["Zr", 0.3492, 0.5063, 0.7599], ["Ti", 0.5132, 0.6878, 0.9406], ["N", 0.1738, 0.8282, 0.8932], ["Zr", 0.2774, 0.7571, 0.9255], ["O", 0.0994, 0.565, 0.8471], ["Zr", 0.8173, 0.0145, 0.7022], ["Zr", 0.6551, 0.7994, 0.8759], ["O", 0.831, 0.9458, 0.8949], ["O", 0.0046, 0.5233, 0.7835], ["O", 0.6832, 0.8676, 0.7855], ["O", 0.0169, 0.0067, 0.9612], ["Zr", 0.2789, 0.0205, 0.826], ["O", 0.8814, 0.6582, 0.9014], ["Zr", 0.1661, 0.6277, 0.7022], ["Ti", 0.85, 0.5198, 0.7526], ["N", 0.3481, 0.664, 0.9603], ["Zr", 0.5166, 0.1778, 0.7779], ["N", 0.1076, 0.2748, 0.9042], ["Ti", 0.16, 0.1752, 0.9377], ["Ti", 0.6439, 0.6633, 0.7053], ["O", 0.2045, 0.1642, 0.8439], ["Zr", 0.9918, 0.8194, 0.7042], ["Zr", 0.6481, 0.1748, 0.9345], ["O", 0.0123, 0.5132, 0.6718], ["O", 0.8235, 0.3402, 0.907], ["O", 0.1669, 0.8337, 0.6741], ["N", 0.8224, 0.1818, 0.9579], ["O", 0.4759, 0.7769, 0.9061], ["O", 0.3167, 0.1897, 0.9603], ["N", 0.5016, 0.1935, 0.7292], ["N", 0.1678, 0.8223, 0.9578], ["Zr", 0.9872, 0.3581, 0.934], ["O", 0.0086, 0.0127, 0.6732], ["O", 0.5679, 0.3312, 0.9066], ["O", 0.4939, 0.0032, 0.9602], ["O", 0.02, 0.8709, 0.839], ["O", 0.7156, 0.7034, 0.8413], ["O", 0.6506, 0.9765, 0.7267], ["O", 0.3584, 0.2279, 0.7947], ["O", 0.6857, 0.3899, 0.7822], ["Zr", 0.9897, 0.3122, 0.7555], ["N", 0.345, 0.6849, 0.7824], ["O", 0.5396, 0.9972, 0.7775], ["O", 0.3229, 0.6679, 0.6722], ["O", 0.4744, 0.5022, 0.7965], ["N", 0.3457, 0.1852, 0.6754], ["O", 0.9923, 0.9937, 0.7836], ["O", 0.1645, 0.0207, 0.7212], ["O", 0.8452, 0.6852, 0.6721], ["O", 0.0015, 0.1619, 0.7283], ["Ti", 0.8752, 0.8569, 0.8111], ["O", 0.8407, 0.6783, 0.9611], ["Zr", 0.193, 0.7621, 0.7715], ["Zr", 0.9275, 0.3934, 0.8237], ["Zr", 0.18, 0.1268, 0.7644], ["N", 0.3095, 0.4941, 0.8486], ["O", 0.5249, 0.5208, 0.9607], ["O", 0.4863, 0.0023, 0.6719], ["Ti", 0.3427, 0.354, 0.8295], ["Ti", 0.196, 0.2018, 0.6965], ["N", 0.5107, 0.6642, 0.7319], ["O", 0.1469, 0.5528, 0.9068], ["O", 0.1666, 0.4899, 0.7343]]}, "structure_after_r2scan": {"lattice_angstrom": [[9.228, 5.328, 0.0], [-9.228, 5.328, 0.0], [0.0, 0.0, 43.185]], "sites_fractional": [["Si", 0.999, 0.4987, 0.6343], ["Si", 0.1662, 0.8311, 0.6345], ["Si", 0.9999, 0.0, 0.6343], ["Si", 0.1657, 0.3314, 0.6342], ["Si", 0.332, 0.665, 0.6348], ["Si", 0.335, 0.1676, 0.6349], ["Si", 0.5023, 0.4989, 0.6356], ["Si", 0.6658, 0.8291, 0.6347], ["Si", 0.4987, 0.9983, 0.6347], ["Si", 0.6653, 0.331, 0.6344], ["Si", 0.8328, 0.6655, 0.6343], ["Si", 0.8317, 0.1644, 0.6343], ["C", 0.1662, 0.666, 0.6198], ["C", 0.332, 0.9989, 0.6204], ["C", 0.1668, 0.1654, 0.62], ["C", 0.3346, 0.4989, 0.6211], ["C", 0.5, 0.8318, 0.6207], ["C", 0.5001, 0.3331, 0.6201], ["C", 0.666, 0.6643, 0.62], ["C", 0.8323, 0.9973, 0.6201], ["C", 0.6656, 0.1651, 0.6202], ["C", 0.8322, 0.4984, 0.6204], ["C", 0.0004, 0.833, 0.6204], ["C", 0.9992, 0.332, 0.6203], ["Si", 0.1666, 0.6668, 0.5763], ["Si", 0.3328, 0.9998, 0.5765], ["Si", 0.1667, 0.1662, 0.5763], ["Si", 0.3338, 0.4998, 0.5767], ["Si", 0.5, 0.833, 0.5766], ["Si", 0.4998, 0.3334, 0.5764], ["Si", 0.6662, 0.6659, 0.5763], ["Si", 0.833, 0.9992, 0.5763], ["Si", 0.6663, 0.1663, 0.5764], ["Si", 0.8329, 0.4995, 0.5764], ["Si", 0.0002, 0.8334, 0.5764], ["Si", 0.9998, 0.333, 0.5764], ["C", 0.1667, 0.5, 0.5618], ["C", 0.3333, 0.8333, 0.5618], ["C", 0.1667, 1.0, 0.5618], ["C", 0.3333, 0.3333, 0.5618], ["C", 0.5, 0.6667, 0.5618], ["C", 0.5, 0.1667, 0.5618], ["C", 0.6667, 0.5, 0.5618], ["C", 0.8333, 0.8333, 0.5618], ["C", 0.6667, 1.0, 0.5618], ["C", 0.8333, 0.3333, 0.5618], ["C", 0.0, 0.6667, 0.5618], ["C", 0.0, 0.1667, 0.5618], ["Si", 0.1667, 0.5, 0.518], ["Si", 0.3333, 0.8333, 0.518], ["Si", 0.1667, 1.0, 0.518], ["Si", 0.3333, 0.3333, 0.518], ["Si", 0.5, 0.6667, 0.518], ["Si", 0.5, 0.1667, 0.518], ["Si", 0.6667, 0.5, 0.518], ["Si", 0.8333, 0.8333, 0.518], ["Si", 0.6667, 1.0, 0.518], ["Si", 0.8333, 0.3333, 0.518], ["Si", 0.0, 0.6667, 0.518], ["Si", 0.0, 0.1667, 0.518], ["C", 0.1667, 0.6667, 0.5034], ["C", 0.3333, 0.0, 0.5034], ["C", 0.1667, 0.1667, 0.5034], ["C", 0.3333, 0.5, 0.5034], ["C", 0.5, 0.8333, 0.5034], ["C", 0.5, 0.3333, 0.5034], ["C", 0.6667, 0.6667, 0.5034], ["C", 0.8333, 0.0, 0.5034], ["C", 0.6667, 0.1667, 0.5034], ["C", 0.8333, 0.5, 0.5034], ["C", 0.0, 0.8333, 0.5034], ["C", 0.0, 0.3333, 0.5034], ["Si", 0.1667, 0.6667, 0.4597], ["Si", 0.3333, 0.0, 0.4597], ["Si", 0.1667, 0.1667, 0.4597], ["Si", 0.3333, 0.5, 0.4597], ["Si", 0.5, 0.8333, 0.4597], ["Si", 0.5, 0.3333, 0.4597], ["Si", 0.6667, 0.6667, 0.4597], ["Si", 0.8333, 0.0, 0.4597], ["Si", 0.6667, 0.1667, 0.4597], ["Si", 0.8333, 0.5, 0.4597], ["Si", 0.0, 0.8333, 0.4597], ["Si", 0.0, 0.3333, 0.4597], ["C", 1.0, 0.5, 0.4452], ["C", 0.1667, 0.8333, 0.4452], ["C", 0.0, 0.0, 0.4452], ["C", 0.1667, 0.3333, 0.4452], ["C", 0.3333, 0.6667, 0.4452], ["C", 0.3333, 0.1667, 0.4452], ["C", 0.5, 0.5, 0.4452], ["C", 0.6667, 0.8333, 0.4452], ["C", 0.5, 1.0, 0.4452], ["C", 0.6667, 0.3333, 0.4452], ["C", 0.8333, 0.6667, 0.4452], ["C", 0.8333, 0.1667, 0.4452], ["Si", 1.0, 0.5, 0.4014], ["Si", 0.1667, 0.8333, 0.4014], ["Si", 0.0, 0.0, 0.4014], ["Si", 0.1667, 0.3333, 0.4014], ["Si", 0.3333, 0.6667, 0.4014], ["Si", 0.3333, 0.1667, 0.4014], ["Si", 0.5, 0.5, 0.4014], ["Si", 0.6667, 0.8333, 0.4014], ["Si", 0.5, 1.0, 0.4014], ["Si", 0.6667, 0.3333, 0.4014], ["Si", 0.8333, 0.6667, 0.4014], ["Si", 0.8333, 0.1667, 0.4014], ["C", 0.1667, 0.6667, 0.3868], ["C", 0.3333, 0.0, 0.3868], ["C", 0.1667, 0.1667, 0.3868], ["C", 0.3333, 0.5, 0.3868], ["C", 0.5, 0.8333, 0.3868], ["C", 0.5, 0.3333, 0.3868], ["C", 0.6667, 0.6667, 0.3868], ["C", 0.8333, 0.0, 0.3868], ["C", 0.6667, 0.1667, 0.3868], ["C", 0.8333, 0.5, 0.3868], ["C", 0.0, 0.8333, 0.3868], ["C", 0.0, 0.3333, 0.3868], ["H", 0.1667, 0.6667, 0.362], ["H", 0.3333, 0.0, 0.362], ["H", 0.1667, 0.1667, 0.362], ["H", 0.3333, 0.5, 0.362], ["H", 0.5, 0.8333, 0.362], ["H", 0.5, 0.3333, 0.362], ["H", 0.6667, 0.6667, 0.362], ["H", 0.8333, 0.0, 0.362], ["H", 0.6667, 0.1667, 0.362], ["H", 0.8333, 0.5, 0.362], ["H", 0.0, 0.8333, 0.362], ["H", 0.0, 0.3333, 0.362], ["Si", 0.0023, 0.503, 0.0012], ["Si", 0.1683, 0.8313, 0.9977], ["Si", 0.0016, 0.0006, 0.0003], ["Si", 0.1631, 0.3316, 0.0014], ["Si", 0.3347, 0.666, 0.0002], ["Si", 0.3313, 0.1698, 0.9989], ["Si", 0.5031, 0.5017, 0.0], ["Si", 0.6667, 0.835, 0.0008], ["Si", 0.4981, 0.0005, 0.9989], ["Si", 0.6677, 0.3367, 0.0008], ["Si", 0.8349, 0.6692, 0.0], ["Si", 0.8308, 0.1686, 0.9982], ["C", 0.1694, 0.6685, 0.0148], ["C", 0.332, 0.0018, 0.0129], ["C", 0.1659, 0.1666, 0.0152], ["C", 0.334, 0.4982, 0.0141], ["C", 0.5003, 0.8356, 0.0146], ["C", 0.4995, 0.3341, 0.0141], ["C", 0.6681, 0.6684, 0.0148], ["C", 0.8346, 0.0022, 0.0134], ["C", 0.6648, 0.1675, 0.0141], ["C", 0.8343, 0.5028, 0.0147], ["C", 0.0019, 0.834, 0.0137], ["C", 0.998, 0.3335, 0.0151], ["Si", 0.1675, 0.6674, 0.0582], ["Si", 0.3328, 0.0001, 0.0574], ["Si", 0.1665, 0.1663, 0.0585], ["Si", 0.3334, 0.4995, 0.0581], ["Si", 0.4998, 0.834, 0.0581], ["Si", 0.4994, 0.3331, 0.0581], ["Si", 0.6669, 0.6668, 0.0583], ["Si", 0.8336, 0.0007, 0.0578], ["Si", 0.6663, 0.1666, 0.0579], ["Si", 0.8335, 0.5005, 0.0583], ["Si", 0.0006, 0.8333, 0.0579], ["Si", 0.9992, 0.3329, 0.0583], ["C", 0.1667, 0.5, 0.0728], ["C", 0.3333, 0.8333, 0.0728], ["C", 0.1667, 1.0, 0.0728], ["C", 0.3333, 0.3333, 0.0728], ["C", 0.5, 0.6667, 0.0728], ["C", 0.5, 0.1667, 0.0728], ["C", 0.6667, 0.5, 0.0728], ["C", 0.8333, 0.8333, 0.0728], ["C", 0.6667, 1.0, 0.0728], ["C", 0.8333, 0.3333, 0.0728], ["C", 0.0, 0.6667, 0.0728], ["C", 0.0, 0.1667, 0.0728], ["Si", 0.1667, 0.5, 0.1166], ["Si", 0.3333, 0.8333, 0.1166], ["Si", 0.1667, 1.0, 0.1166], ["Si", 0.3333, 0.3333, 0.1166], ["Si", 0.5, 0.6667, 0.1166], ["Si", 0.5, 0.1667, 0.1166], ["Si", 0.6667, 0.5, 0.1166], ["Si", 0.8333, 0.8333, 0.1166], ["Si", 0.6667, 1.0, 0.1166], ["Si", 0.8333, 0.3333, 0.1166], ["Si", 0.0, 0.6667, 0.1166], ["Si", 0.0, 0.1667, 0.1166], ["C", 0.1667, 0.6667, 0.1312], ["C", 0.3333, 0.0, 0.1312], ["C", 0.1667, 0.1667, 0.1312], ["C", 0.3333, 0.5, 0.1312], ["C", 0.5, 0.8333, 0.1312], ["C", 0.5, 0.3333, 0.1312], ["C", 0.6667, 0.6667, 0.1312], ["C", 0.8333, 0.0, 0.1312], ["C", 0.6667, 0.1667, 0.1312], ["C", 0.8333, 0.5, 0.1312], ["C", 0.0, 0.8333, 0.1312], ["C", 0.0, 0.3333, 0.1312], ["Si", 0.1667, 0.6667, 0.1749], ["Si", 0.3333, 0.0, 0.1749], ["Si", 0.1667, 0.1667, 0.1749], ["Si", 0.3333, 0.5, 0.1749], ["Si", 0.5, 0.8333, 0.1749], ["Si", 0.5, 0.3333, 0.1749], ["Si", 0.6667, 0.6667, 0.1749], ["Si", 0.8333, 0.0, 0.1749], ["Si", 0.6667, 0.1667, 0.1749], ["Si", 0.8333, 0.5, 0.1749], ["Si", 0.0, 0.8333, 0.1749], ["Si", 0.0, 0.3333, 0.1749], ["C", 1.0, 0.5, 0.1894], ["C", 0.1667, 0.8333, 0.1894], ["C", 0.0, 0.0, 0.1894], ["C", 0.1667, 0.3333, 0.1894], ["C", 0.3333, 0.6667, 0.1894], ["C", 0.3333, 0.1667, 0.1894], ["C", 0.5, 0.5, 0.1894], ["C", 0.6667, 0.8333, 0.1894], ["C", 0.5, 1.0, 0.1894], ["C", 0.6667, 0.3333, 0.1894], ["C", 0.8333, 0.6667, 0.1894], ["C", 0.8333, 0.1667, 0.1894], ["Si", 1.0, 0.5, 0.2332], ["Si", 0.1667, 0.8333, 0.2332], ["Si", 0.0, 0.0, 0.2332], ["Si", 0.1667, 0.3333, 0.2332], ["Si", 0.3333, 0.6667, 0.2332], ["Si", 0.3333, 0.1667, 0.2332], ["Si", 0.5, 0.5, 0.2332], ["Si", 0.6667, 0.8333, 0.2332], ["Si", 0.5, 1.0, 0.2332], ["Si", 0.6667, 0.3333, 0.2332], ["Si", 0.8333, 0.6667, 0.2332], ["Si", 0.8333, 0.1667, 0.2332], ["C", 0.1667, 0.6667, 0.2478], ["C", 0.3333, 0.0, 0.2478], ["C", 0.1667, 0.1667, 0.2478], ["C", 0.3333, 0.5, 0.2478], ["C", 0.5, 0.8333, 0.2478], ["C", 0.5, 0.3333, 0.2478], ["C", 0.6667, 0.6667, 0.2478], ["C", 0.8333, 0.0, 0.2478], ["C", 0.6667, 0.1667, 0.2478], ["C", 0.8333, 0.5, 0.2478], ["C", 0.0, 0.8333, 0.2478], ["C", 0.0, 0.3333, 0.2478], ["H", 0.1667, 0.6667, 0.2726], ["H", 0.3333, 0.0, 0.2726], ["H", 0.1667, 0.1667, 0.2726], ["H", 0.3333, 0.5, 0.2726], ["H", 0.5, 0.8333, 0.2726], ["H", 0.5, 0.3333, 0.2726], ["H", 0.6667, 0.6667, 0.2726], ["H", 0.8333, 0.0, 0.2726], ["H", 0.6667, 0.1667, 0.2726], ["H", 0.8333, 0.5, 0.2726], ["H", 0.0, 0.8333, 0.2726], ["H", 0.0, 0.3333, 0.2726], ["O", 0.846, 0.3563, 0.7339], ["Zr", 0.0153, 0.6918, 0.8653], ["Zr", 0.0003, 0.0848, 0.8719], ["O", 0.6667, 0.3473, 0.9625], ["Zr", 0.6519, 0.5123, 0.8147], ["O", 0.6717, 0.8204, 0.673], ["O", 0.3006, 0.3014, 0.7295], ["O", 0.7753, 0.4279, 0.8434], ["N", 0.9714, 0.2598, 0.8519], ["Zr", 0.6868, 0.5121, 0.9294], ["N", 0.2483, 0.9648, 0.7778], ["O", 0.6041, 0.6237, 0.907], ["O", 0.6533, 0.3262, 0.6724], ["O", 0.827, 0.2006, 0.7931], ["Zr", 0.3184, 0.6712, 0.8293], ["Zr", 0.6567, 0.004, 0.8161], ["O", 0.5955, 0.088, 0.8905], ["Zr", 0.3577, 0.9981, 0.7046], ["O", 0.1192, 0.0327, 0.907], ["O", 0.2062, 0.7846, 0.8221], ["O", 0.1659, 0.3192, 0.6722], ["Ti", 0.1317, 0.4102, 0.8742], ["O", 0.4953, 0.3619, 0.8463], ["Zr", 0.0204, 0.8314, 0.9302], ["O", 0.6732, 0.5057, 0.7242], ["O", 0.8267, 0.1507, 0.6717], ["O", 0.6594, 0.8249, 0.9627], ["O", 0.8274, 0.6712, 0.7912], ["O", 0.816, 0.8184, 0.7209], ["Ti", 0.5459, 0.8286, 0.7571], ["O", 0.1442, 0.3138, 0.9633], ["Zr", 0.6046, 0.2517, 0.8679], ["O", 0.1555, 0.3075, 0.7814], ["O", 0.3029, 0.808, 0.729], ["O", 0.009, 0.5069, 0.9638], ["O", 0.5166, 0.8249, 0.8431], ["Ti", 0.5345, 0.3311, 0.7013], ["N", 0.0102, 0.6693, 0.7339], ["O", 0.5189, 0.5011, 0.6744], ["N", 0.4973, 0.0999, 0.8282], ["O", 0.8093, 0.9658, 0.8389], ["Zr", 0.3399, 0.4933, 0.7596], ["Ti", 0.513, 0.6835, 0.9411], ["N", 0.1645, 0.8142, 0.8933], ["Zr", 0.2744, 0.7477, 0.9255], ["O", 0.0876, 0.5479, 0.8477], ["Zr", 0.8125, 0.0053, 0.7016], ["Zr", 0.6512, 0.7914, 0.8764], ["O", 0.8333, 0.9236, 0.8968], ["O", 0.9915, 0.502, 0.7829], ["O", 0.6743, 0.852, 0.7873], ["O", 0.017, 0.0025, 0.9614], ["Zr", 0.2659, 0.0043, 0.8257], ["O", 0.8739, 0.6468, 0.9017], ["Zr", 0.1614, 0.6135, 0.7019], ["Ti", 0.8368, 0.4989, 0.7516], ["N", 0.348, 0.6617, 0.9607], ["Zr", 0.5038, 0.162, 0.7775], ["N", 0.1003, 0.2612, 0.9044], ["Ti", 0.1614, 0.1681, 0.938], ["Ti", 0.6383, 0.6535, 0.7052], ["O", 0.1968, 0.1491, 0.8449], ["Zr", 0.9852, 0.8064, 0.704], ["Zr", 0.6505, 0.172, 0.9342], ["O", 0.0056, 0.5056, 0.6719], ["O", 0.8275, 0.3372, 0.9085], ["O", 0.1625, 0.827, 0.674], ["N", 0.8227, 0.1794, 0.9587], ["O", 0.4753, 0.7732, 0.9067], ["O", 0.317, 0.1845, 0.9609], ["N", 0.4915, 0.1805, 0.7291], ["N", 0.1657, 0.8185, 0.9577], ["Zr", 0.9888, 0.3528, 0.9351], ["O", 0.0041, 0.0058, 0.6733], ["O", 0.5658, 0.3196, 0.9073], ["O", 0.4979, 0.0052, 0.9607], ["O", 0.006, 0.8602, 0.8408], ["O", 0.7019, 0.6853, 0.8421], ["O", 0.6518, 0.9664, 0.7281], ["O", 0.3433, 0.2091, 0.7947], ["O", 0.6735, 0.3748, 0.7819], ["Zr", 0.9791, 0.297, 0.7564], ["N", 0.3357, 0.6719, 0.7821], ["O", 0.5311, 0.9829, 0.7777], ["O", 0.32, 0.6599, 0.6724], ["O", 0.463, 0.4854, 0.7961], ["N", 0.3405, 0.1761, 0.6756], ["O", 0.986, 0.9853, 0.7865], ["O", 0.1562, 0.0079, 0.721], ["O", 0.8377, 0.6756, 0.6721], ["O", 0.9949, 0.1474, 0.7294], ["Ti", 0.8607, 0.8411, 0.8123], ["O", 0.8376, 0.6727, 0.9613], ["Zr", 0.1807, 0.7464, 0.7708], ["Zr", 0.9185, 0.3784, 0.8241], ["Zr", 0.1655, 0.1099, 0.7642], ["N", 0.2978, 0.4784, 0.8479], ["O", 0.5237, 0.5173, 0.9613], ["O", 0.4848, 0.995, 0.6722], ["Ti", 0.3284, 0.3373, 0.829], ["Ti", 0.1902, 0.1925, 0.6963], ["N", 0.5078, 0.653, 0.7328], ["O", 0.1503, 0.5432, 0.9068], ["O", 0.157, 0.4757, 0.7342]]}, "definitions": "The barrier for holes is the channel's valence edge less the insulator's, and that for electrons is the insulator's conduction edge less the channel's. By our own rule, the glass's valence edge passes over one filled level for every 20 anions, which in oxides usually puts it 0.2 to 0.7 eV under the highest, and with nitrogen can put it further. Its conduction edge passes over up to as many empty levels that are spread over fewer than ten atoms.", "run_times": ["r²SCAN and HSE06 on the channel's crystal (8 atoms): 8 s on 16 vCPUs (Intel Xeon).", "melt, quench and vibrations of the glass with PET-MAD, 6 runs (104 atoms): 1,707 to 2,319 s each on 4 vCPUs (AMD EPYC).", "r²SCAN relaxation of the glass in the DFT code, 6 runs (104 atoms): 176 to 435 s each on 16 vCPUs (AMD EPYC, Intel Xeon).", "levels of the glass in the DFT code, once with HSE06 and twice with dielectric-dependent PBE0, 6 runs (104 atoms): 239 to 404 s each on 16 vCPUs (AMD EPYC, Intel Xeon).", "melt and quench of the insulator on the channel with PET-MAD, 10 runs (272 atoms): 849 to 2,613 s each on 16 vCPUs (AMD EPYC, Intel Xeon).", "r²SCAN relaxation of the stack in the DFT code, 10 runs (368 atoms): 229 to 447 s each on 16 vCPUs (Intel Xeon)."]}